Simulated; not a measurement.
{"formula": "Ga2S3", "space_group": "Cc", "property": "point defect", "of": {"defect": "Si on Ga's site", "site": ["Ga", "4a", 0.159, 0.4024, 0.4902]}, "method": {"name": "HSE06 supercell at one k-point, with the atoms held where r²SCAN left them after a search in PBEsol, and corrected for its size", "program": "VASP 6.6.1, with our DFT code for the band gap and the permittivities, and pydefect 0.10.1 for the correction", "known_error": "Twenty donors' levels were 0.13 eV from measured ones on average, but the eight deeper than 0.1 eV were 0.3 off and the worst 1.2."}, "notes": ["Charges from +1 to −1 were calculated, in a supercell of 50 atoms whose images lie 9.7 Å apart. There, at one mean-value k-point, away from Γ, VASP relaxed eleven defect structures with PBEsol, and then, with r²SCAN, the best at each charge that the defect held. A relaxation stops, often at its first step in the second functional, once it is predicted to gain under 4 meV more in the first or 8 meV in the second, and that gain is counted. One that runs out of steps may have up to 50 meV left. The size correction (after Kumagai and Oba) uses a static permittivity of 7.8 to 11.7 by axis. Of two sites it is on the one that is lowest at a charge of +1, by 0.01 eV in PBEsol. Its other charges were started only there, and on another site its levels may differ.", "Only the nearest neighbours are listed, so longer bonds may be left out.", "The remaining notes are on the crystal's structure and ground state.", "The gap in r²SCAN is typically 20 to 30% too narrow, by our tests."], "caution": "Some of these results are doubtful; see the notes after them.", "structure": {"cell": {"a": 11.254, "b": 6.459, "c": 7.059, "beta": 121.07}, "sites": [["Ga", "4a", 0, 0.0663, 0], ["Ga", "4a", 0.159, 0.4024, 0.4902], ["S", "4a", 0.0304, 0.4128, 0.1076], ["S", "4a", 0.202, 0.0894, 0.6343], ["S", "4a", 0.3631, 0.4129, 0.117]], "relaxed_in": "r²SCAN", "starting_structure": "a measured one from the Crystallography Open Database"}, "values": {"host_band_gap_eV": 2.94, "stable_charges": null, "transition_levels": [{"charges": "+1/-1", "above_valence_band_eV": null, "below_conduction_band_eV": null}]}, "ground_state": {"method": "r²SCAN", "program": "our DFT code", "energy_above_hull_meV_per_atom": 0, "magnetic_order": "none"}, "notes_on_the_results": {"notes": ["VASP then ran HSE06 on four of the defect's structures and on the perfect cell, with the atoms held. Those are the states that were stable in r²SCAN or might become so, and the hybrid hasn't tested any other charge. The valence-band top is the perfect cell's highest level, moved by r²SCAN's step from its k-point to the true top, and the gap of 2.9 eV is HSE06's by our DFT code.", "As the Fermi level rises through the gap, the defect's charge seems to go from +1 to −1. (+1/−1) isn't settled: at a charge of 0, the study in r²SCAN, with self-interaction taken out, traps its electron, and the hybrid binds it less than that study does, and by under 0.6 eV if at all, on a structure from that study. Whatever that state's energy, the charges +1 and −1 cross 2.39 eV above the valence-band top and 0.55 eV below the conduction-band bottom, so the donor level is at least that deep. The charge of −1 may not be stable at all, since the state at a charge of 0 may lie lower.", "Counting from the valence-band top, the study from r²SCAN's energies, in the same gap, has (+1/−1) at 2.33 eV.", "At a charge of +1, it has 4 S at 2.08 to 2.19 Å, where Ga had 4 S at 2.20 to 2.33 Å. At a charge of −1, it has 3 S at 2.17 to 2.43 Å, where Ga had 4 S at 2.20 to 2.33 Å, and lies 1.7 Å off the site.", "These further numbers aren't settled. A state at a charge of 0 isn't counted, since a carrier is bound less than in r²SCAN with its self-interaction taken out. If it is counted, then by HSE06's own states, at +1, 0 and −1, the metastable (+1/0) lies 0.24 eV below the conduction-band bottom.", "HSE06 often makes so wide a gap too narrow, by a few tenths of an eV or, in the widest, by over 2 eV, so levels may lie further from one edge or both than is given, and one just inside the true gap may be missed."]}, "run_times": {"this_property": ["Our DFT code, r²SCAN single point (10 atoms, 48 k-points): 10 s on 4 vCPUs (AMD EPYC).", "Our DFT code, HSE06 single point with band energies (10 atoms, 48 k-points, bands at 3 k-points): 65 s on 16 vCPUs (AMD EPYC).", "Our DFT code, r²SCAN single point with band energies (10 atoms, 100 k-points, bands at 4 k-points): 10 s on 4 vCPUs (AMD EPYC).", "Our DFT code, r²SCAN DFPT Γ-point phonons, permittivity and Born charges with their ground state (10 atoms, 72 k-points, further k-points of its own for the field's response): 42 s on 16 vCPUs (AMD EPYC).", "pydefect, finite-size charge corrections, 20 runs: 2 to 4 s each on 4 vCPUs, summing to 57 s.", "Its runs, timed or not, include those on the perfect crystal, and the semilocal search for the defect's structures."]}}